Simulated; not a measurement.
{"material": "P6₃/mmc RhTe(10-10) on P6₃/mcm Sc₅Si₃(10-10)", "family": "joints between two conductors", "design": {"substrate": "Sc5Si3", "film": "RhTe", "fit": 1}, "method": "One abrupt interface between two stoichiometric slabs in vacuum, at 0 K, with the film strained to the substrate. Indices are on the axes of each space group's standard setting. Each crystal was relaxed beforehand in r²SCAN+rVV10 in VASP. The learned potential PET-MAD ranked its faces and endings, and with D3 chose the arrangement, and but for magnetic metals and some other magnets set the film's thinning and inner displacements and each slab's far face, which DFT holds as they are. r²SCAN+rVV10 in our DFT code (PAW, 480 eV, dipole correction) relaxed up to 6 Å on each side of the interface, and the same atoms of each slab alone, for up to three pairs of endings. The values are those of the pair with the highest work of separation less the cost of its two cuts, which is the potential's less what the bare slabs gain in DFT.", "check_against_measurements": {"summary": "The works were compared with published values for 30 pairs. The 6 pairs of solid elements, whose values rest on estimated surface energies, were 0.27 J/m² off (root mean square), but the 24 of a metal on a carbide, nitride or boride, mostly measured as liquid drops and then raised by 28% (the median by which the solid metals' calculated surface energies exceed their liquids' measured surface tensions), were 1.3 J/m² too high on average, and their differences hardly beat predicting none (1.15 against 1.26 J/m²). The work functions of 41 faces, nearly all of elements, were 0.31 eV off, and 0.11 eV too low on average. Works between other compounds, and the distance, are unchecked. About a fifth of the library was added after this comparison: most of its magnets, ordered alloys and semimetals, every crystal of over 24 atoms, and those with Pr, Nd or a noble gas.", "properties": {"work of separation": {"bar": "missed, with an error in a change of 1.18 J/m², against a bar of 0.45 and 1.44 for predicting no change", "least_change_taken_as_resolved": "1.45 J/m²"}, "contact potential": {"bar": "missed, with an error in a change of 0.41 eV, against a bar of 0.30 and 0.82 for predicting no change", "least_change_taken_as_resolved": "0.45 eV"}}}, "warnings": ["Nothing tests how far the two crystals would react in time, or whether this interface could be grown. Other faces, endings or oxygen contents can give very different values."], "caution": "Some of these results are doubtful; see the notes after them.", "substrate": {"formula": "Sc5Si3", "space_group": "P6_3/mcm", "lattice_lengths_A": [7.882, 7.882, 5.826], "face": "(10-10)", "cells_in_the_ending": 1, "outer_planes_before_relaxing": "Sc₂, Sc₂ at 0.6 Å, Si₂ at 1.0 Å, Si₂ at 2.5 Å", "on_the_relaxed_bare_face": "each element's outermost atom lies at a depth of 0.0 Å for Sc and 0.7 Å for Si", "bare_work_function_eV": 3.12}, "film": {"formula": "RhTe", "space_group": "P6_3/mmc", "lattice_lengths_A": [4.006, 4.006, 5.693], "face": "(10-10)", "cells_in_the_ending": 1, "outer_planes_before_relaxing": "Te, Rh₂ at 1.2 Å, Te at 2.3 Å", "on_the_relaxed_bare_face": "each element's outermost atom lies at a depth of 0.0 Å for Te and 1.2 Å for Rh", "note": "The lattice lengths are the unstrained crystal's, and the bare levels the strained film's.", "bare_work_function_eV": 4.81}, "fit": "2 cells of RhTe(10-10) on 1 of Sc₅Si₃(10-10), with [0001] along [0001], in 45.9 Å² and 64 atoms; the film is strained by +2.3% and −1.6% in the plane and −0.1% along its normal", "values": {"work_of_separation_J_per_m2": 2.43, "shortest_distance_across_A": 2.62, "contact_potential_eV": 1.69}, "standard_errors": {}, "definitions": {"work_of_separation_J_per_m2": "The energy to part the interface into two relaxed slabs, with the film still strained.", "shortest_distance_across_A": "The shortest distance between an atom of the substrate and one of the film.", "contact_potential_eV": "The film's work function less the substrate's, on the bare faces that join."}, "search": ["the learned potential PET-MAD, with D3's dispersion, relaxed 30 placings of 3 pairs of endings, and has a work of separation of 2.64 J/m² for this one", "Sc₅Si₃ ends, before relaxing and in one cell of its face, in Sc₂, Sc₂ at 0.6 Å, Si₂ at 1.0 Å, Si₂ at 2.5 Å", "RhTe ends, before relaxing and in one cell of its face, in Te, Rh₂ at 1.2 Å, Te at 2.3 Å"], "other_endings": ["in the same DFT with Sc₅Si₃ ending in Si₂, Sc₂ at 0.4 Å, Sc₂ at 1.0 Å, Sc₂Si₂ at 2.7 Å, which ranks 0.12 J/m² behind: contact potential +0.18 eV and work of separation 2.32 J/m², with a bare work function of 4.63 eV for Sc₅Si₃ and Rh–Si nearest across (its joined cell's furthest atom, of Rh, moved 1.38 Å; less sure, for a rearranged joined cell)", "in the same DFT with Sc₅Si₃ ending in Sc₂Si₂, Sc₂ at 1.6 Å, Sc₂ at 2.3 Å, Si₂ at 2.7 Å, which ranks 0.37 J/m² behind: contact potential +1.48 eV and work of separation 2.05 J/m², with a bare work function of 3.34 eV for Sc₅Si₃ and Rh–Si nearest across (its joined cell's furthest atom, of Rh, moved 0.91 Å)"], "bonding": "shortest distance across 2.62 Å (Rh–Sc, the film's atom first); contacts within 1.17 times their covalent radii and 0.7 Å of both atoms' shortest: Rh–Sc 17.4 per nm² at 2.62–3.30 Å, Te–Sc 10.9 per nm² at 2.77–2.99 Å", "structure": {"cell_A": [[5.826, 0.0, 0.0], [0.0, 7.882, 0.0], [0.0, 0.0, 40.32]], "symbols": "Sc Sc Si Si Sc Sc Sc Sc Si Si Si Si Sc Sc Sc Sc Sc Sc Si Si Sc Sc Sc Sc Si Si Si Si Sc Sc Sc Sc Te Rh Rh Te Te Rh Rh Te Te Rh Rh Te Te Rh Rh Te Te Rh Rh Te Te Rh Rh Te Te Rh Rh Te Te Rh Rh Te", "substrate_atoms": 32, "positions_from_the_learned_potential_A": [[4.37, 6.18, 7.16], [1.46, 1.7, 7.17], [4.37, 0.97, 7.27], [1.45, 6.91, 7.27], [4.37, 2.97, 8.88], [1.46, 4.91, 8.88], [0.0, 7.88, 9.48], [2.91, 0.0, 9.48], [1.46, 2.41, 9.81], [4.37, 5.48, 9.81], [4.37, 1.56, 11.34], [1.46, 6.33, 11.33], [0.0, 3.94, 11.73], [2.91, 3.94, 11.73], [1.46, 0.95, 12.35], [4.37, 6.93, 12.35], [4.37, 1.9, 13.99], [1.46, 5.98, 13.99], [4.37, 4.77, 13.99], [1.46, 3.11, 13.99], [4.37, 6.92, 15.7], [1.51, 0.91, 15.56], [5.81, 3.82, 16.29], [2.92, 4.07, 16.21], [1.41, 6.34, 16.65], [4.08, 1.59, 16.74], [4.42, 5.43, 18.1], [1.87, 2.26, 17.88], [0.0, 0.22, 18.36], [3.02, 7.73, 18.93], [1.34, 4.81, 18.93], [4.0, 3.08, 19.58], [3.93, 0.8, 33.16], [2.54, 2.76, 31.91], [5.32, 2.77, 31.91], [1.02, 4.74, 30.96], [3.93, 2.77, 29.7], [2.47, 4.74, 28.62], [5.39, 4.74, 28.62], [1.02, 2.77, 27.43], [3.93, 0.8, 26.3], [2.47, 2.78, 25.18], [5.39, 2.76, 25.12], [1.03, 4.73, 23.97], [3.91, 2.77, 22.81], [2.36, 0.82, 21.82], [4.77, 0.77, 20.72], [0.93, 2.64, 20.63], [3.93, 4.74, 33.16], [2.54, 6.7, 31.91], [5.32, 6.71, 31.91], [1.02, 0.8, 30.96], [3.93, 6.71, 29.7], [2.47, 0.8, 28.62], [5.39, 0.8, 28.62], [1.02, 6.71, 27.43], [3.93, 4.74, 26.3], [2.47, 6.71, 25.16], [5.38, 6.72, 25.08], [1.04, 0.8, 24.09], [3.88, 6.71, 22.78], [2.55, 4.71, 21.52], [5.41, 4.66, 21.66], [0.91, 6.81, 20.78]], "relaxed_positions_A": [[4.37, 6.18, 7.16], [1.46, 1.7, 7.17], [4.37, 0.97, 7.27], [1.45, 6.91, 7.27], [4.37, 2.97, 8.88], [1.46, 4.91, 8.88], [0.0, 7.88, 9.48], [2.91, 0.0, 9.48], [1.46, 2.41, 9.81], [4.37, 5.48, 9.81], [4.37, 1.56, 11.34], [1.46, 6.33, 11.33], [0.0, 3.94, 11.73], [2.91, 3.94, 11.73], [1.46, 0.95, 12.35], [4.37, 6.93, 12.35], [4.37, 1.9, 13.99], [1.46, 5.98, 13.99], [4.37, 4.77, 13.99], [1.46, 3.11, 13.99], [4.37, 6.93, 15.7], [1.52, 0.9, 15.58], [5.81, 3.79, 16.32], [2.92, 4.08, 16.21], [1.4, 6.33, 16.69], [4.07, 1.6, 16.76], [4.46, 5.45, 18.09], [1.86, 2.29, 17.91], [0.0, 0.25, 18.35], [3.02, 7.72, 18.95], [1.38, 4.82, 18.99], [4.1, 3.09, 19.51], [3.9, 0.76, 33.24], [2.51, 2.73, 31.99], [5.29, 2.74, 31.99], [0.99, 4.71, 31.04], [3.9, 2.74, 29.78], [2.44, 4.71, 28.7], [5.35, 4.71, 28.7], [0.99, 2.74, 27.51], [3.9, 0.77, 26.38], [2.43, 2.75, 25.26], [5.34, 2.74, 25.2], [0.99, 4.69, 24.05], [3.88, 2.75, 22.9], [2.41, 0.78, 21.88], [4.74, 0.81, 20.67], [0.98, 2.63, 20.7], [3.9, 4.71, 33.24], [2.51, 6.67, 31.99], [5.29, 6.68, 31.99], [0.99, 0.76, 31.04], [3.9, 6.68, 29.78], [2.44, 0.77, 28.7], [5.35, 0.77, 28.7], [0.99, 6.68, 27.51], [3.9, 4.71, 26.38], [2.43, 6.67, 25.23], [5.33, 6.67, 25.16], [0.99, 0.77, 24.12], [3.84, 6.65, 22.89], [2.52, 4.69, 21.7], [5.39, 4.62, 21.74], [0.88, 6.83, 20.83]], "largest_force_eV_per_A": 0.04}, "notes_on_the_results": {"warnings": ["The joined cell has rearranged, moving an atom of Rh in RhTe by 1.2 Å, and another search could end elsewhere."]}, "run_times": ["structure search with the learned potential PET-MAD and D3 (64 atoms): 158 s on 16 vCPUs (Intel Xeon).", "r²SCAN+rVV10 relaxation of a slab in our DFT code, 7 runs (32 to 64 atoms): 37 to 345 s each on 16 vCPUs (AMD EPYC, Intel Xeon).", "r²SCAN+rVV10 single point of a slab in our DFT code, 7 runs (32 to 64 atoms): 22 to 312 s each on 16 vCPUs (AMD EPYC, Intel Xeon)."]}